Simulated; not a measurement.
{"formula": "SrMgSi", "space_group": "Pnma", "property": "point defect", "of": {"defect": "V on Mg's site"}, "method": {"name": "r²SCAN supercell at one k-point, searched from several starting structures in PBEsol, corrected for its size, and set against HSE06's band edges", "program": "VASP 6.6.1, with our DFT code for the band edges and the permittivity, and pydefect 0.10.1 for the correction", "known_error": "Twenty-nine levels of Ti to Cu, nearly all in tetrahedral semiconductors, were 0.2 eV from measured ones on average, but both in gaps of over 3.5 eV were 0.8 too high; formation energies were 0.5 eV off for Schottky and Frenkel pairs, nearly all in halides, and a like calculation of neutral oxygen vacancies was 0.8 eV off."}, "notes": ["Charges from +3 to −3 were calculated, in a supercell of 48 atoms whose images lie 11.5 Å apart. There, at one mean-value k-point, away from Γ, VASP relaxed 39 defect structures with PBEsol, and then, with r²SCAN, the best at each charge that the defect held. A relaxation stops, often at its first step in the second functional, once it is predicted to gain under 4 meV more in the first or 8 meV in the second, and that gain is counted. One that runs out of steps may have up to 50 meV left. The size correction (after Kumagai and Oba) uses a static permittivity of 24 to 30 by axis, from our DFT code's perturbation theory with r²SCAN. That functional gives this crystal a direct gap of only 0.27 eV, so the permittivity is a rough one, from a coarse k-mesh that avoids the points of high symmetry.", "Aligned by the mean electrostatic potential, HSE06's valence-band top lies 0.16 eV below r²SCAN's, and its conduction-band bottom 0.04 eV below r²SCAN's, whose gap is 0.23 eV with the supercell's settings. Unless it is said below, a deep level stays put while those edges move, so its depth changes by that edge's shift.", "Where V has a partly filled d or f shell, its levels are less sure, since r²SCAN misplaces such a shell.", "The remaining notes are on the crystal's structure and ground state.", "A real form can lie above another if it is made at high pressure or temperature. DFT can also misrank two forms, as r²SCAN puts rutile above anatase, and hcp Co above bcc."], "caution": "Some of these results are doubtful; see the notes after them.", "structure": {"cell": {"a": 7.82, "b": 4.597, "c": 8.476}, "sites": [["Sr", "4c", 0.0139, 0.25, 0.1843], ["Mg", "4c", 0.1427, 0.25, 0.5646], ["Si", "4c", 0.2824, 0.25, 0.8923]], "relaxed_in": "r²SCAN", "starting_structure": "a calculated one from the Materials Project"}, "values": {"host_band_gap_eV": 0.35, "stable_charges": [1, 0], "transition_levels": [{"charges": "+1/0", "above_valence_band_eV": 0.08, "below_conduction_band_eV": 0.28}], "formation_energy_with_fermi_level_at_valence_band_top_eV": {"+3": 2.07, "+2": 1.58, "+1": 1.26, "0": 1.33, "-1": 1.77, "-2": 2.47}, "formation_energy_with_fermi_level_in_mid_gap_eV": 1.33, "growth_for_these_energies": {"favours_the_defect": "most", "chemical_potentials_from_elements_at_0_K_eV": {"V": -0.29, "Mg": -0.11}, "in_equilibrium_with": ["solid SrMg₂ from the Materials Project", "solid Sr₂Si from the Materials Project", "solid V₅Si₃ from the Materials Project"]}, "unpaired_electrons": {"+1": 2, "0": 3}}, "ground_state": {"method": "r²SCAN", "program": "our DFT code", "energy_above_hull_meV_per_atom": 12, "magnetic_order": "none"}, "notes_on_the_results": {"notes": ["No negative state was found to be stable in the gap (though the crossing (0/−1) lies only 0.08 eV inside the conduction band).", "At a charge of +1, with two unpaired electrons and 86% of the atoms' spin on one V, it has 4 Si at 2.61 to 2.91 Å, 2 Mg at 3.33 Å and 3 Sr at 3.36 to 3.40 Å, where Mg had 4 Si at 2.79 to 2.98 Å, 3 Sr at 3.37 Å and 2 Mg at 3.39 Å. At a charge of 0, with three unpaired electrons and 87% of the atoms' spin on one V, it has 4 Si at 2.65 to 3.03 Å, 2 Mg at 3.27 to 3.30 Å and 3 Sr at 3.35 Å, where Mg had 4 Si at 2.79 to 2.98 Å, 3 Sr at 3.37 Å and 2 Mg at 3.39 Å.", "With the Fermi level at the valence-band top, the formation energy is 4.84 eV at a charge of −3. By these runs that charge is never stable, and in a larger cell the defect may not keep it.", "At a charge of +3 and +2, where it isn't stable, the last carriers may be the band's own, which only so small a cell holds near the defect. The level (+1/0) lies inside r²SCAN's own valence band, and would leave the gap if it moved with that edge to HSE06's. The level (+1/0) lies so near the valence-band top that the charge +1 may not be stable. Only the nearest neighbours are listed, so longer bonds may be left out.", "The remaining notes are on the crystal's structure and ground state.", "The crystal lies 12 meV per atom above another structure of this formula, one built by analogy with a form of BaMgSi, in space group P4/nmm.", "In r²SCAN, a gap as narrow as this crystal's is often half the real one, or less."]}, "run_times": {"this_property": ["Our DFT code, r²SCAN single point (12 atoms, 45 k-points): 5 s on 4 vCPUs (AMD EPYC).", "Our DFT code, HSE06 single point with band energies, 2 runs (12 atoms, 54 k-points, bands at 4 k-points): 80 to 91 s each on 16 vCPUs (Intel Xeon).", "Our DFT code, r²SCAN single point with band energies (12 atoms, 72 k-points, bands at 4 k-points): 7 s on 4 vCPUs (AMD EPYC).", "Our DFT code, r²SCAN DFPT permittivity and Born charges with their ground state (12 atoms, 45 k-points): 98 s on 16 vCPUs (Intel Xeon).", "Our DFT code, r²SCAN DFPT Γ-point phonons with their ground state (12 atoms, 45 k-points): 7.0 min on 16 vCPUs (Intel Xeon).", "pydefect, finite-size charge corrections, 42 runs: 1 to 3 s each on 4 vCPUs, summing to 87 s.", "Its runs, timed or not, include those on the perfect crystal, and any on an element, but not those behind its hull of competing phases."]}}